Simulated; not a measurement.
{"film": "Rh", "face": "Rh(111)", "precursor": "Rh(EtCp)(CO)2", "co_reactants": ["H2"], "abbreviations": {"EtCpH": "1-ethylcyclopentadiene, C7H10", "EtCp": "ethylcyclopentadienyl, C7H9"}, "about": "A calculated cycle of thermal atomic layer deposition (ALD), in growth on one face of the film itself, so it says nothing of nucleation on another material. Its values are calculated, and use a measurement only where they say so. The precursor and the process may never have been tried, and volatility wasn't calculated. * marks an adsorbed species, (g) a gas and (s) a solid. Formulas show which atoms are joined, and no multiple bonds.", "caveat": "In rev-vdW-DF2's tests of this slab with Cl, CO and an adatom, a finer k-mesh than the energies' moved an energy of adsorption by up to 0.01 eV (0.6%), a wider cell (where the site was the same) by 0.04 eV (2.1%), and more held layers by 0.06 eV (3.0%), where the percentages are of those energies' mean size. The clean slab has no moment in rev-vdW-DF2, but r²SCAN+rVV10 has a magnetic state that is 3 meV an atom lower, which isn't used.", "series": ["Thermal ALD on Rh(111) with H2, in which the metal's precursor changes", "Thermal ALD on Rh(111) from Rh(EtCp)(CO)2, in which the co-reactant changes", "Thermal ALD from Rh(EtCp)(CO)2 and H2, in which the film or its face changes"], "conditions": "Rh(EtCp)(CO)2 at 10 Pa for 2 s, then H2 at 100 Pa for 10 s, each followed by 5 s in vacuum.", "method": {"slab": "The slab was cut from the crystal at rev-vdW-DF2's lattice (a = 3.811 Å), and is 6.6 Å thick, with its lowest 50% of atoms held.", "dft": "Plane-wave PAW DFT in our DFT code. Each adsorbed fragment and each step was calculated alone on a slab about 11 to 14 Å wide. Learned potentials proposed poses and paths, and rev-vdW-DF2 gave the structures and the adsorbates' harmonic vibrations. r²SCAN+rVV10, optB88-vdW and RPBE are single points on those. optB88-vdW is close kin to rev-vdW-DF2, so their agreement shows little. RPBE has no dispersion, and can leave a molecule unbound on those structures, which acts as a false barrier to its landing, so its kinetics means little for bulky precursors.", "network": "The steps were listed by rule: the loss of each ligand, the scissions of small fragments, chosen transfers of H and of ligands, and the ways to volatile products. A step outside that list may be faster. A metal complex or silane that any of our cycles doses is taken only in the pose in which it lands, even where a step makes it on the face. Some have a form that is lower by 0.2 to about 2 eV, so such a step can be far too slow. A larger ligand breaks down only by the one or two routes that a rough search with the learned potential PET-MAD found easiest, and takes H in one order. That choice matters: for one Ru precursor, adding other cycles' carbon fragments cut the growth 7 to 600 times, and the precursor's own deposition thousands of times.", "rates": "Harmonic transition-state theory, on the adsorbates' own modes less a saddle's lowest, with those under 50 cm⁻¹ raised to that, and ideal gases with their full entropy. There's no tunnelling, and equivalent paths count once. Diffusion and a molecule's landing in its adsorbed state are assumed to have no barrier. An atom joins or leaves a solid, with no barrier, as a bare adatom. On a flat face a lone one usually lies well above the solid, so the last ligand may leave more easily at a real step or island. A metal atom can also do so with one of the face's O, as at a kink, and in a further run with one halogen. Either can give etching, which may or may not be real. Where DFT's layers of a compound film's own elements, or of Al or Zn, gather into islands, atoms also pass straight between those and the solids, which can speed etching as well as growth, though a step's values are a lone adatom's. Other atoms first have to leave theirs.", "simulation": "Our own mean-field rate equations, with 15 sites a nm² and nothing fitted to measurements, ran from the clean face for up to 100 cycles. Residues can go on building up for thousands, so even a growth that isn't marked as still changing may later fall, or stop. By-products never return, one with a metal, Si or B but no C or H leaves no faster than its vapour pressure in that functional allows (where it isn't also a reactant, and the calculated solids and 100 Pa of O2 can make it up; RPBE's is often many powers of ten above the others', and can give false etching), and the face keeps its structure. In a cycle, residues stay on top and block the face, and a solid that their chemical potentials favour is only noted. The precursor was also run by itself, on the steps that all its cycles on this face share, and once more with its metal's carbides, nitrides, oxides and phosphides free to grow and one atomic layer of the film within reach. Any carbon of its own can also become graphite, with no barrier, in a third such run, and in no other. In those three its own O, and its N except on a nitride, are crowded as its other fragments are. No other solid has a surface of its own, so the model can miss the growth of an oxide that ends a real window. The cycles ended sooner only where they repeated exactly, or were very slow to integrate. Any others are marked as still changing if their deposit varied by over 5% plus 0.005 atoms a nm² in the last 30, unless they swing. A swing's mean can depend on the time steps. Bare foreign adatoms that are under 1e-20 a site name no solid, unless the face also holds islands of them, or bare carbon chains.", "crowding": "A fragment's binding weakens as in DFT's layers of it, or of one with the same two or more atoms other than H, and steeply beyond the densest, which a small cell can make too sharp for a large ligand. Any other, and NH3, is raised by the layer's spreading pressure times its van der Waals footprint, and if it's volatile by at most its binding. Any attraction in DFT's layers is left out, unless single atoms gather into islands. A gas with a calculated vapour pressure counts as volatile above 1e-4 Pa, a sharp switch that can itself start or stop the growth. Only this cycle's own layers lend their curves, so another cycle on this face may crowd the same fragment differently. A molecule that may lie on top of the layer takes almost no room, so one that evaporates slowly can pile up past a layer. A metal complex's saddle is raised as its reactants are, and any other by the mean of its two sides. There are no hydrogen bonds between unlike species, so NH3 and H2O are hindered too much. In 5678 of our rev-vdW-DF2 calculations of a fragment or a saddle in a layer of another, made after this rule was chosen, the mean rise was 0.52 eV, and 0.80 eV by this rule, whose mean error was 0.50 eV (77% of the rises' mean size). 40% of those layers were of O, CO, Cl or F, and 75% on pure metals. A full layer can jam, since a step's products need their whole size in it, which can give a false lack of growth. Growth can be very sensitive to those sizes: making one residue 7% smaller cut one cycle's a hundredfold, and giving fragments that differ only in H their own sizes, in place of one, moved some onsets by over 200 K, in several functionals alike. The model also assumes that H crowds only H, that bare metal atoms crowd only each other, that a co-reactant's own O, N, halogen, Si, B, Al or Zn species crowd only each other (but for O beside a halide or oxide precursor), and that all the rest crowd each other. In DFT's layers those groups do crowd each other. The assumption stands in for a real layer's defects and for reactions on top of it, so the groups' amounts can add up to more than a real face holds. One further run has a single group. Where a layer was calculated in two cells, and its lone fragment binds more strongly in the wider one than in the narrower, that gain counts as part of the crowding here, also for the fragments that take its curve, and so isn't in the printed steps."}, "checks_against_measurements": ["This model missed our pass mark against published processes (70% of each outcome right, and temperatures within 50 K, better than guessing their median and 75% in order). So did an earlier version, whose cases guided its changes. It ran at its own doses, on flat faces, and is fitted to no case, but wasn't built blind to any. Growth counted, self-limited or not, at any temperature that the paper tried, unless one foreign solid stayed favoured. The figures are rev-vdW-DF2's. Its new cases are too few for a pass. Of 6 processes that grew the metal, it grew it in 3, but all of those are just old cases with one more dose. In 6 that grew an oxide or a nitride, it grew no metal, but nothing else either. For 7 precursors, its temperatures of decomposition were a mean 219 K from the published ones (42% of the absolute temperature; +162 K with its sign), or 120 K (23%; +40 K) if their carbon can become graphite, against 85 K for guessing their median. Many of the published ones are only upper bounds, and one is disputed. On the old cases, which are no test of the changes, it grew the metal in 19 of the 24 that did (RPBE in 4, and rev-vdW-DF2 in 2 if every adsorbate crowds every other), and wrongly in 3 of the 11 that didn't. It was off by 78 K (16%; +58 K) in 18 lowest reported temperatures of growth, against 47 K for guessing, and by 267 K (50%; +255 K) in 8 of decomposition, or 126 K (24%; +37 K) with graphite, against 86 K. Temperatures outside 50 to 650 °C count as those ends, and without graphite 9 of the 15 precursors didn't decompose below 650 °C. Most of the processes that grew the metal burn the ligands of Ru, Rh or Ir, and none confirms the model's growth from a chloride, or of a silicide or an aluminide.", "Against the tabulated enthalpies of 26 whole reactions of 12 precursors (halides, carbonyls and RuO₄), for each molecule of precursor, the mean absolute error was 1.57 eV (47% of the mean size) in rev-vdW-DF2, 1.59 (47%) in r²SCAN+rVV10, 1.94 (57%) in optB88-vdW and 1.76 (52%) in RPBE. Every one was too far uphill in every method, so the methods' spread doesn't show this error. VASP repeated three of them in all but RPBE, and was a further 0.05 to 0.36 eV uphill (2% to 13% of the error). In rev-vdW-DF2, 93 differences between them of over 0.3 eV (5.1 on average) were 15% off, and 95% had the right sign. So rev-vdW-DF2 missed our pass mark (0.5 eV and 15%). For 3 that burn two precursors' ligands, the mean absolute error was 5.53 eV (8.9% of the mean size) in rev-vdW-DF2, 4.46 (7.1%) in r²SCAN+rVV10, 5.67 (9.1%) in optB88-vdW and 4.88 (7.8%) in RPBE. So rev-vdW-DF2 missed our pass mark (the same).", "Against 15 barriers of small molecules on Ru, Rh, Ir and NiAl, derived from measurements (three are those of functionals that match molecular beams, one of them RPBE), the mean absolute error was 0.41 eV (46% of the mean size) in rev-vdW-DF2, 0.50 (55%) in r²SCAN+rVV10, 0.35 (39%) in optB88-vdW and 0.16 (18%) in RPBE. On average rev-vdW-DF2 put the 7 from the gas 0.56 eV (77%) too low, the 5 splittings on the surface 0.29 eV (31%) too low and the 3 recombinations 0.28 eV (22%) too high. In rev-vdW-DF2, 29 differences between them of over 0.2 eV (0.87 on average) were 58% off, and 86% had the right sign. So rev-vdW-DF2 missed our pass mark (0.2 eV and 25%, with differences under 50% off and 85% right in sign). RPBE met it. Trends between faces are barely tested. No measured case had a halogen, a precursor or a large ligand, or was on Mo or a silicide.", "Against 9 binding energies of H, O and small molecules on Ru, Rh and Ir, derived from measurements, the mean absolute error was 0.33 eV (29% of the mean size) in rev-vdW-DF2, 0.49 (43%) in r²SCAN+rVV10, 0.33 (29%) in optB88-vdW and 0.29 (25%) in RPBE. In rev-vdW-DF2, all of them were too strong. RPBE's error is mostly that of NH₃ and two alkanes, which it binds too weakly or not at all. In rev-vdW-DF2, 7 differences between them of over 0.2 eV (0.61 on average) were 25% off, and 100% had the right sign. So rev-vdW-DF2 missed our pass mark (0.2 eV and 25%, with differences under 50% off and 85% right in sign). Trends between faces are barely tested. No measured case had a halogen, a precursor or a large ligand, or was on Mo or a compound."], "this_network": {"fragments": 77, "steps": {"with a saddle": 105, "with an estimated top": 1}, "layers": 11}, "how_steps_are_given": "Each functional's list is the reaction energy and the barrier (electronic, in eV), and log10 of the rate constant per second at 200, 300 and 400 °C. All are for the bare face, and count from reactants that lie apart, so crowding changes them. A rate is the constant times each reactant's coverage, and a landing's is for one site at its dose's pressure. The bonds and the prefactor are rev-vdW-DF2's, and the prefactor goes with the electronic barrier at 300 °C. The lists of fastest steps rank only scissions, chosen transfers and desorption, and not additions or most other reverse steps, which may be faster.", "cycle": {"simulation": "rev-vdW-DF2's at 350 °C", "outcome": "self-limited growth", "its last cycle's balance for each Rh atom, to two figures, without traces but with side reactions, which an endless supply of gas can make huge": "Rh(EtCp)(CO)2(g) + 5.9 H2(g) → Rh(s) + 0.34 cyclo[C(CHCH3)CHCHCHCH](g) + 0.12 C2H4(g) + 2 CO(g) + 4.4 CH4(g)", "doubt": "For its gases to leave at 350 °C, the model's crowding has to weaken their binding: cyclo[C(CHCH3)CHCHCHCH]'s by at least 1.1 eV. On a real face they may stay, or react in another way.", "route": "One closed route along that cycle's net flows, for one unit of Rh. Others run beside it, so its net reaction needn't be the balance. On balance this route takes up no H2.", "net": {"reaction": "Rh(EtCp)(CO)2(g) → Rh(s) + 19/20 cyclo[C(CHCH3)CHCHCHCH](g) + 2 CO(g) + 7/20 CH4(g)", "electronic energy, and free energy at 200, 300 and 400 °C with each gas at 1 bar, in eV": {"rev-vdW-DF2": [2.13, 0.31, -0.03, -0.36], "r²SCAN+rVV10": [2.33, 0.51, 0.17, -0.16], "optB88-vdW": [2.02, 0.21, -0.13, -0.47], "RPBE": [1.94, 0.13, -0.21, -0.55]}, "agreement": "The functionals disagree on the sign at 300 °C, where they differ by up to 0.38 eV, or 281% of its mean size.", "by_other_methods": {"about": "Enthalpy at 298 K, partly from measurement. The gases and the solid's free atoms are in each method, in Gaussians, with rev-vdW-DF2's vibrations. The atoms condense by their elements' measured enthalpies of sublimation (CRC Handbook, 2000), and a compound forms from its elements in rev-vdW-DF2. It has no spin–orbit coupling, whose lowering of a heavy atom would put deposition further downhill. No rate or simulation uses it. Against the tabulated enthalpies of 12 reductions of gaseous halides and oxides by H₂, the mean absolute error was 0.46 eV (20% of the mean size) in ωB97M-V, 0.55 (23%) in ωB97M(2) and 0.35 (15%) in CCSD(T). So ωB97M-V missed our pass mark (0.5 eV and 15%). On the 26 reactions by which the slabs' methods were checked, the mean absolute error was 0.72 eV (21% of the mean size) in ωB97M-V, 0.85 (25%) in ωB97M(2) and 0.32 (9.4%) in CCSD(T). On the 3 that burn ligands, the mean absolute error was 1.68 eV (2.7% of the mean size) in ωB97M-V, 1.68 (2.7%) in ωB97M(2) and 0.32 (2.1%) in CCSD(T) (on the 1 that gave a value). No scored case had Rh or Ir.", "enthalpy_at_25_°C_eV": {"CCSD(T)": 1.48, "ωB97M-V": 1.06, "ωB97M(2)": 1.82}}}, "doses": [{"dose": "Rh(EtCp)(CO)2", "sum": "Rh(EtCp)(CO)2(g) → Rh(s) + 19/20 cyclo[C(CHCH3)CHCHCHCH](g) + 1/20 CCHCHC(C)CHC* + 2 CO(g) + 5/8 H2(g)", "steps": [{"step": "Rh(EtCp)(CO)2(g) → Rh(EtCp)(CO)2*", "rev-vdW-DF2": [-3.37, 0.0, 3.7, 3.7, 3.6], "r²SCAN+rVV10": [-3.89, 0.0, 3.7, 3.7, 3.6], "optB88-vdW": [-3.41, 0.0, 3.7, 3.7, 3.6], "RPBE": [-1.35, 0.0, 3.7, 3.7, 3.6]}, {"step": "Rh(EtCp)(CO)2* → Rh(EtCp)(CO)* + CO*", "rev-vdW-DF2": [-0.55, 0.04, 12.6, 12.6, 12.7], "r²SCAN+rVV10": [-0.57, 0.02, 12.8, 12.8, 12.8], "optB88-vdW": [-0.49, 0.04, 12.6, 12.6, 12.7], "RPBE": [-0.53, 0.1, 11.9, 12.1, 12.2], "bonds_at_the_saddle": "Rh–C 2.46 Å", "log10_prefactor": 13.0}, {"step": "Rh(EtCp)(CO)* → Rh(EtCp)* + CO*", "rev-vdW-DF2": [-0.06, 0.11, 11.5, 11.7, 11.9], "r²SCAN+rVV10": [-0.08, 0.08, 11.8, 12.0, 12.1], "optB88-vdW": [-0.01, 0.1, 11.6, 11.8, 12.0], "RPBE": [-0.15, 0.06, 12.0, 12.1, 12.2], "bonds_at_the_saddle": "Rh–C 2.71 Å", "log10_prefactor": 12.7}, {"step": "Rh(EtCp)* → Rh(cyclo[C(CHCH3)CHCHCHCH])* + H*", "rev-vdW-DF2": [-0.28, 0.82, 5.4, 6.6, 7.5], "r²SCAN+rVV10": [-0.47, 0.79, 5.7, 6.9, 7.7], "optB88-vdW": [-0.08, 0.92, 4.3, 5.7, 6.8], "RPBE": [0.58, 1.18, 1.5, 3.4, 4.8], "bonds_at_the_saddle": "C–H 1.57 Å", "log10_prefactor": 13.8}, {"step": "Rh(cyclo[C(CHCH3)CHCHCHCH])* → Rh* + cyclo[C(CHCH3)CHCHCHCH]*", "rev-vdW-DF2": [-0.01, 0.33, 9.3, 9.9, 10.3], "r²SCAN+rVV10": [0.01, 0.34, 9.1, 9.8, 10.2], "optB88-vdW": [-0.06, 0.29, 9.7, 10.2, 10.6], "RPBE": [0.03, 0.44, 8.1, 8.9, 9.4], "bonds_at_the_saddle": "Rh–C 2.57 Å", "log10_prefactor": 12.7}, {"step": "cyclo[C(CHCH3)CHCHCHCH]* → cyclo[C(CHCH2)CHCHCHCH]* + H*", "times": "1/20", "rev-vdW-DF2": [-0.15, 0.6, 7.4, 8.3, 9.0], "r²SCAN+rVV10": [-0.24, 0.57, 7.7, 8.6, 9.2], "optB88-vdW": [-0.04, 0.71, 6.2, 7.4, 8.2], "RPBE": [0.04, 0.75, 5.9, 7.1, 7.9], "bonds_at_the_saddle": "C–H 1.34 Å", "log10_prefactor": 13.6}, {"step": "cyclo[C(CHCH2)CHCHCHCH]* → cyclo[C(CHCH)CHCHCHCH]* + H*", "times": "1/20", "rev-vdW-DF2": [0.0, 0.54, 8.7, 9.5, 10.0], "r²SCAN+rVV10": [-0.07, 0.51, 9.0, 9.7, 10.2], "optB88-vdW": [0.11, 0.64, 7.6, 8.5, 9.2], "RPBE": [0.12, 0.66, 7.4, 8.4, 9.1], "bonds_at_the_saddle": "C–H 1.61 Å", "log10_prefactor": 14.2}, {"step": "cyclo[C(CHCH3)CHCHCHCH]* → cyclo[C(CHCH3)CHCHCHCH](g)", "times": "19/20", "rev-vdW-DF2": [3.64, 3.64, -19.2, -12.5, -7.9], "r²SCAN+rVV10": [4.16, 4.16, -24.9, -17.2, -11.8], "optB88-vdW": [3.5, 3.5, -17.7, -11.3, -6.8], "RPBE": [1.64, 1.64, 2.0, 5.0, 7.1], "log10_prefactor": 19.4}, {"step": "cyclo[C(CHCH)CHCHCHCH]* → cyclo[C(CHC)CHCHCHCH]* + H*", "times": "1/20", "rev-vdW-DF2": [0.0, 0.55, 8.5, 9.3, 9.9], "r²SCAN+rVV10": [-0.05, 0.56, 8.4, 9.3, 9.9], "optB88-vdW": [0.05, 0.62, 7.8, 8.8, 9.4], "RPBE": [0.02, 0.59, 8.0, 9.0, 9.6], "bonds_at_the_saddle": "C–H 1.59 Å", "log10_prefactor": 14.2}, {"step": "cyclo[C(CHC)CHCHCHCH]* → CHCHCHC(CH)CHC*", "times": "1/20", "rev-vdW-DF2": [0.55, 1.17, 0.9, 3.0, 4.5], "r²SCAN+rVV10": [0.51, 1.19, 0.7, 2.8, 4.3], "optB88-vdW": [0.66, 1.26, -0.1, 2.2, 3.8], "RPBE": [0.67, 1.26, -0.1, 2.2, 3.8], "bonds_at_the_saddle": "C–C 1.99 Å", "log10_prefactor": 13.3}, {"step": "CHCHCHC(CH)CHC* → CCHCHC(CH)CHC* + H*", "times": "1/20", "rev-vdW-DF2": [-0.14, 0.44, 9.7, 10.4, 10.8], "r²SCAN+rVV10": [-0.21, 0.41, 10.0, 10.6, 11.0], "optB88-vdW": [-0.07, 0.51, 9.0, 9.8, 10.3], "RPBE": [-0.1, 0.49, 9.2, 9.9, 10.5], "bonds_at_the_saddle": "C–H 1.59 Å", "log10_prefactor": 14.2}, {"step": "CCHCHC(CH)CHC* → CCHCHC(C)CHC* + H*", "times": "1/20", "rev-vdW-DF2": [-0.15, 0.42, 10.3, 10.9, 11.3], "r²SCAN+rVV10": [-0.17, 0.44, 10.0, 10.7, 11.1], "optB88-vdW": [-0.15, 0.42, 10.2, 10.8, 11.3], "RPBE": [-0.29, 0.3, 11.5, 11.9, 12.2], "bonds_at_the_saddle": "C–H 1.59 Å", "log10_prefactor": 14.6}, {"step": "CO* → CO(g)", "times": "2", "rev-vdW-DF2": [2.1, 2.1, -5.7, -1.9, 0.7], "r²SCAN+rVV10": [2.3, 2.3, -7.8, -3.7, -0.8], "optB88-vdW": [2.0, 2.0, -4.6, -1.0, 1.5], "RPBE": [1.58, 1.58, -0.2, 2.7, 4.6], "log10_prefactor": 16.6}, {"step": "2 H* → H2*, with no saddle by assumption", "times": "5/8", "note": "Many starts of H2* fell apart as they relaxed on the learned potential PET-MAD, so the simulation lets it split and rejoin with no saddle, beside any path that has one. DFT didn't test that.", "reaction_energy_eV": {"rev-vdW-DF2": 0.57, "r²SCAN+rVV10": 0.62, "optB88-vdW": 0.53, "RPBE": 0.53}}, {"step": "H2* → H2(g)", "times": "5/8", "rev-vdW-DF2": [0.47, 0.47, 9.4, 10.2, 10.7], "r²SCAN+rVV10": [0.65, 0.65, 7.4, 8.6, 9.3], "optB88-vdW": [0.39, 0.39, 10.3, 10.9, 11.3], "RPBE": [0.22, 0.22, 12.0, 12.3, 12.6], "log10_prefactor": 14.3}, {"step": "Rh* → Rh(s)", "reaction_energy_eV": {"rev-vdW-DF2": -1.55, "r²SCAN+rVV10": -1.62, "optB88-vdW": -1.47, "RPBE": -1.36}}]}, {"dose": "H2", "sum": "1/20 CCHCHC(C)CHC* + 5/8 H2(g) → 7/20 CH4(g)", "steps": [{"step": "CCHCHC(C)CHC* → CCHCHCCHC* + C*", "times": "1/20", "rev-vdW-DF2": [0.17, 1.19, 0.7, 2.9, 4.4], "r²SCAN+rVV10": [-0.02, 1.19, 0.7, 2.8, 4.4], "optB88-vdW": [0.27, 1.19, 0.7, 2.9, 4.4], "RPBE": [0.36, 1.22, 0.4, 2.6, 4.1], "bonds_at_the_saddle": "C–C 2.33 Å", "log10_prefactor": 13.3}, {"step": "CCHCHCCHC* → CHCCHCHC* + C*", "times": "1/20", "rev-vdW-DF2": [0.24, 1.34, -0.4, 2.0, 3.8], "r²SCAN+rVV10": [0.23, 1.43, -1.3, 1.3, 3.1], "optB88-vdW": [0.16, 1.23, 0.8, 3.0, 4.6], "RPBE": [0.08, 1.16, 1.5, 3.6, 5.1], "bonds_at_the_saddle": "C–C 2.15 Å", "log10_prefactor": 13.8}, {"step": "CHCCHCHC* → CCHCHC* + CH*", "times": "1/20", "rev-vdW-DF2": [-0.42, 0.83, 4.2, 5.6, 6.7], "r²SCAN+rVV10": [-0.61, 0.8, 4.5, 5.9, 6.9], "optB88-vdW": [-0.27, 0.89, 3.6, 5.1, 6.3], "RPBE": [-0.22, 0.88, 3.6, 5.2, 6.3], "bonds_at_the_saddle": "C–C 2.35 Å", "log10_prefactor": 13.0}, {"step": "CCHCHC* → CHCHC* + C*", "times": "1/20", "rev-vdW-DF2": [0.54, 1.53, -2.7, 0.0, 2.0], "r²SCAN+rVV10": [0.39, 1.54, -2.8, 0.0, 1.9], "optB88-vdW": [0.56, 1.56, -3.1, -0.3, 1.7], "RPBE": [0.59, 1.58, -3.3, -0.4, 1.6], "bonds_at_the_saddle": "C–C 2.08 Å", "log10_prefactor": 13.5}, {"step": "CHCHC* → CHC* + CH*", "times": "1/20", "rev-vdW-DF2": [-0.07, 1.14, 2.0, 4.1, 5.5], "r²SCAN+rVV10": [-0.16, 1.19, 1.5, 3.6, 5.1], "optB88-vdW": [0.0, 1.17, 1.7, 3.8, 5.2], "RPBE": [-0.01, 1.18, 1.6, 3.7, 5.2], "bonds_at_the_saddle": "C–C 2.00 Å", "log10_prefactor": 14.1}, {"step": "H2(g) → H2*", "times": "5/8", "rev-vdW-DF2": [-0.47, 0.0, 5.8, 5.7, 5.7], "r²SCAN+rVV10": [-0.65, 0.0, 5.8, 5.7, 5.7], "optB88-vdW": [-0.39, 0.0, 5.8, 5.7, 5.7], "RPBE": [-0.22, 0.0, 5.8, 5.7, 5.7]}, {"step": "H2* → 2 H*", "times": "5/8", "rev-vdW-DF2": [-0.57, 0.02, 13.0, 13.1, 13.1], "r²SCAN+rVV10": [-0.62, 0.01, 13.0, 13.1, 13.1], "optB88-vdW": [-0.53, 0.04, 13.0, 13.1, 13.1], "RPBE": [-0.53, 0.03, 13.0, 13.1, 13.1], "bonds_at_the_saddle": "H–H 1.17 Å", "log10_prefactor": 13.3}, {"step": "CHC* + H* → C2H2*", "times": "1/20", "rev-vdW-DF2": [-0.27, 0.7, 6.0, 7.3, 8.3], "r²SCAN+rVV10": [-0.17, 0.75, 5.4, 6.8, 7.8], "optB88-vdW": [-0.4, 0.7, 6.0, 7.3, 8.3], "RPBE": [-0.39, 0.7, 6.0, 7.3, 8.2], "bonds_at_the_saddle": "C–H 1.61 Å", "log10_prefactor": 13.5}, {"step": "C2H2* → 2 CH*", "times": "1/20", "rev-vdW-DF2": [-0.46, 0.68, 6.0, 7.1, 8.0], "r²SCAN+rVV10": [-0.57, 0.65, 6.3, 7.4, 8.2], "optB88-vdW": [-0.4, 0.73, 5.4, 6.7, 7.6], "RPBE": [-0.4, 0.72, 5.5, 6.8, 7.7], "bonds_at_the_saddle": "C–C 2.31 Å", "log10_prefactor": 13.1}, {"step": "C* + H* → CH*", "times": "3/20", "rev-vdW-DF2": [-0.28, 0.74, 5.5, 6.9, 7.8], "r²SCAN+rVV10": [-0.17, 0.82, 4.7, 6.2, 7.3], "optB88-vdW": [-0.35, 0.74, 5.5, 6.9, 7.9], "RPBE": [-0.37, 0.73, 5.6, 7.0, 8.0], "bonds_at_the_saddle": "C–H 1.61 Å", "log10_prefactor": 13.4}, {"step": "CH* + H* → CH2*", "times": "7/20", "rev-vdW-DF2": [0.59, 0.64, 6.3, 7.5, 8.4], "r²SCAN+rVV10": [0.65, 0.69, 5.7, 7.1, 8.0], "optB88-vdW": [0.56, 0.64, 6.3, 7.6, 8.4], "RPBE": [0.55, 0.62, 6.6, 7.8, 8.6], "bonds_at_the_saddle": "C–H 1.44 Å", "log10_prefactor": 13.2}, {"step": "CH2* + H* → CH3*", "times": "7/20", "rev-vdW-DF2": [0.18, 0.59, 6.7, 7.9, 8.7], "r²SCAN+rVV10": [0.23, 0.64, 6.1, 7.4, 8.3], "optB88-vdW": [0.12, 0.58, 6.8, 7.9, 8.8], "RPBE": [0.14, 0.58, 6.8, 7.9, 8.8], "bonds_at_the_saddle": "C–H 1.58 Å", "log10_prefactor": 13.1}, {"step": "CH3* + H* → CH4*", "times": "7/20", "rev-vdW-DF2": [0.05, 0.67, 6.7, 8.0, 9.0], "r²SCAN+rVV10": [0.22, 0.79, 5.3, 6.9, 8.1], "optB88-vdW": [-0.15, 0.57, 7.7, 8.9, 9.8], "RPBE": [-0.47, 0.44, 9.0, 10.0, 10.7], "bonds_at_the_saddle": "C–H 1.55 Å", "log10_prefactor": 13.9}, {"step": "CH4* → CH4(g)", "times": "7/20", "rev-vdW-DF2": [0.14, 0.14, 11.2, 11.3, 11.3], "r²SCAN+rVV10": [0.21, 0.21, 10.6, 10.8, 10.9], "optB88-vdW": [0.19, 0.19, 10.8, 10.9, 11.0], "RPBE": [-0.11, 0.0, 13.0, 13.1, 13.1], "log10_prefactor": 12.6}]}]}, "competing_reactions": {"fastest_steps_of_each_reactant_and_ligand": {"Rh(EtCp)(CO)2*": [{"step": "Rh(EtCp)(CO)2* → Rh(EtCp)(CO)* + CO*", "values": "as above"}, {"step": "Rh(EtCp)(CO)2* → Rh(CO)2* + (EtCp)*", "note": "Its top is the highest of several saddles.", "rev-vdW-DF2": [-0.74, 0.33, 10.4, 10.8, 11.1], "r²SCAN+rVV10": [-0.96, 0.23, 11.5, 11.7, 11.9], "optB88-vdW": [-0.57, 0.37, 10.0, 10.5, 10.9], "RPBE": [-0.05, 0.88, 4.6, 6.0, 7.0], "bonds_at_the_saddle": "Rh–C 2.94 Å", "log10_prefactor": 13.7}, {"step": "Rh(EtCp)(CO)2* → Rh(cyclo[C(CHCH3)CHCHCHCH])(CO)2* + H*", "rev-vdW-DF2": [-0.81, 0.53, 8.9, 9.6, 10.1], "r²SCAN+rVV10": [-1.08, 0.5, 9.3, 9.9, 10.4], "optB88-vdW": [-0.56, 0.62, 8.0, 8.9, 9.5], "RPBE": [0.07, 0.83, 5.7, 7.0, 7.9], "bonds_at_the_saddle": "C–H 1.57 Å", "log10_prefactor": 14.3}, {"step": "Rh(EtCp)(CO)2* → Rh(EtCp)(CO)2(g)", "rev-vdW-DF2": [3.37, 3.37, -16.7, -10.5, -6.2], "r²SCAN+rVV10": [3.89, 3.89, -22.2, -15.1, -10.1], "optB88-vdW": [3.41, 3.41, -17.1, -10.9, -6.5], "RPBE": [1.35, 1.35, 4.8, 7.2, 8.9], "log10_prefactor": 19.1}], "H2*": [{"step": "H2* → 2 H*", "values": "as above"}, {"step": "H2* → H2(g)", "values": "as above"}], "(EtCp)*": [{"step": "(EtCp)* → cyclo[C(CHCH3)CHCHCHCH]* + H*", "rev-vdW-DF2": [-0.46, 0.34, 10.3, 10.8, 11.2], "r²SCAN+rVV10": [-0.56, 0.31, 10.7, 11.1, 11.4], "optB88-vdW": [-0.39, 0.43, 9.4, 10.1, 10.5], "RPBE": [-0.27, 0.48, 8.9, 9.7, 10.2], "bonds_at_the_saddle": "C–H 1.42 Å", "log10_prefactor": 13.8}], "CO*": [{"step": "CO* → CO(g)", "values": "as above"}, {"step": "CO* → C* + O*", "rev-vdW-DF2": [0.96, 2.8, -16.9, -11.8, -8.2], "r²SCAN+rVV10": [0.79, 2.83, -17.2, -12.1, -8.4], "optB88-vdW": [1.0, 2.84, -17.4, -12.2, -8.5], "RPBE": [1.24, 3.04, -19.5, -13.9, -10.0], "bonds_at_the_saddle": "C–O 1.86 Å", "log10_prefactor": 12.8}]}, "the_precursor_alone": {"about": "One dose and purge of the precursor on the clean face at 400 °C, in rev-vdW-DF2's simulation.", "gases_given_off_less_taken_up_per_nm2": {"H2(g)": 9.5, "CO(g)": 9.3, "Rh(EtCp)(CO)2(g)": -4.7, "cyclo[C(CHCH3)CHCHCHCH](g)": 1.8}, "left_on_each_nm2": {"CCHCHC(C)CHC*": 2.9}, "one_of_its_routes": "Rh(EtCp)(CO)2(g) → Rh(s) + cyclo[C(CHCH3)CHCHCHCH](g) + 2 CO(g) + 1/2 H2(g)", "steps": [{"step": "Rh(EtCp)(CO)2(g) → Rh(EtCp)(CO)2*", "values": "as above"}, {"step": "Rh(EtCp)(CO)2* → Rh(EtCp)(CO)* + CO*", "values": "as above"}, {"step": "Rh(EtCp)(CO)* → Rh(EtCp)* + CO*", "values": "as above"}, {"step": "Rh(EtCp)* → Rh(cyclo[C(CHCH3)CHCHCHCH])* + H*", "values": "as above"}, {"step": "Rh(cyclo[C(CHCH3)CHCHCHCH])* → Rh* + cyclo[C(CHCH3)CHCHCHCH]*", "values": "as above"}, {"step": "cyclo[C(CHCH3)CHCHCHCH]* → cyclo[C(CHCH3)CHCHCHCH](g)", "values": "as above"}, {"step": "CO* → CO(g)", "times": "2", "values": "as above"}, {"step": "2 H* → H2*, with no saddle by assumption", "times": "1/2", "values": "as above"}, {"step": "H2* → H2(g)", "times": "1/2", "values": "as above"}, {"step": "Rh* → Rh(s)", "values": "as above"}]}, "by_thermodynamics": {"about": "Each reactant's most favourable overall reaction by itself or with the film, whatever its rate, among the calculated solids and this network's gases, by rev-vdW-DF2's free energy at 300 °C.", "Rh(EtCp)(CO)2": {"reaction": "Rh(EtCp)(CO)2(g) → Rh(s) + 23/4 C(s) + CO2(g) + 9/4 CH4(g)", "electronic energy, and free energy at 200, 300 and 400 °C with each gas at 1 bar, in eV": {"rev-vdW-DF2": [-3.59, -4.76, -4.98, -5.18], "r²SCAN+rVV10": [-3.7, -4.86, -5.08, -5.29], "optB88-vdW": [-3.64, -4.8, -5.02, -5.23], "RPBE": [-2.69, -3.86, -4.08, -4.28]}, "agreement": "The functionals agree on the sign at 300 °C, where they differ by up to 1.00 eV, or 21% of its mean size."}, "H2": "none"}, "decomposition_in_the_gas": {"method": "Single points in Gaussian bases in our DFT code, on PBE0-D3(BJ) structures, for the single steps that a search with the learned potential OrbMol-v2 found likeliest. Saddles have transition-state theory's rates, and bonds that break without one a ceiling, from rejoining at every collision. The rates are for 10 Pa of the vapour in 100 Pa of N2, and are forward ones alone, so less is lost where the products rejoin. Surfaces, chains and routes of several steps aren't counted, and can be far faster. Against 5 measured rates of silanes' and aluminium alkyls' eliminations at high pressure, the rates were off by a mean factor of 18.1 in ωB97M-V, 19.8 in PBE0-D3(BJ) and 86.0 in r²SCAN-D4. As free-energy barriers, in ωB97M-V, 8 differences between them of over 0.2 eV (0.68 on average) were 29% off, and 100% had the right sign. So ωB97M-V missed our pass mark (tenfold, with differences under 50% off and 85% right in sign). No transition metal's rate was checked, nor the slowing at low pressure. These rates aren't in the simulation.", "Rh(EtCp)(CO)2": {"fastest_at_400_°C": "Rh(EtCp)(CO)2 → Rh(EtCp)(CO) + CO", "log10 of a ceiling on the calculated channels' forward rate per second at 200, 300 and 400 °C": {"ωB97M-V": [-4.7, -0.7, 2.1], "PBE0-D3(BJ)": [-7.9, -3.3, -0.1], "r²SCAN-D4": [-9.3, -4.5, -1.1], "ωB97M(2)": [-7.3, -2.9, 0.3], "CCSD(T)": [-6.4, -2.1, 0.9]}}, "H2": {"fastest_at_400_°C": "H2 → 2 H", "log10 of a ceiling on the calculated channels' forward rate per second at 200, 300 and 400 °C": {"ωB97M-V": [-39.8, -31.6, -25.8], "PBE0-D3(BJ)": [-38.0, -30.1, -24.5], "r²SCAN-D4": [-39.4, -31.3, -25.6], "ωB97M(2)": [-39.8, -31.6, -25.8], "CCSD(T)": [-40.2, -31.9, -26.1]}}}}, "simulated_growth": {"about": "Simulated every 25 °C. Growth is the metal's atoms a nm² in the last cycle, and counts from 0.15. It's unlimited, as in chemical vapour deposition, if it's over 30 or if a dose of the precursor by itself still deposits over a quarter as much after 200 to 1,900 s of it, on the shared steps, which lack any traps or routes that this cycle's add. That deposit may then still be changing, by tenfold or more. What one reactant deposits otherwise is named at about that share, and etching is a net loss of the metal. Such rates assume an endless supply of gas. Self-limited growth needn't be saturated, since the cycle may clear the residues that stop a reactant by itself. A window is where growth is self-limited, the metal's share of the deposit is within 9 at.% of the film's, the precursor doesn't go on depositing with its residues, and no foreign solid is named. One is named only if it's favoured at the end of every dose (in unlimited growth, of the precursor's), among the elements and the incomplete set of compounds, nearly all binary, that were calculated. The face also has to hold over one atom a nm² of each of its foreign elements, even if only in whole ligands, so a solid may be favoured within a window too. Of several, the one that gains most for each of its atoms is named, though another may be more stable. Wherever growth passed those tests as self-limited, up to five cycles were also run with the precursor's dose 100 times as long, and likewise with that of any co-reactant with Al or Zn. The precursor's part of a deposit is its metal, and that co-reactant's is all the rest. Unless that part was then under 4.5 atoms a nm², or under 7.5 times the usual growth, whole runs followed with the dose 10 and 100 times as long, and one that swings gives its mean. A rise from one length to the next is steep if each usual dose's length adds over 0.15 atoms a nm², and over a quarter of the usual growth. Growth doesn't count as self-limited where that part passes 45 atoms a nm² (80 for the precursor on a metal, with a co-reactant of Si or B, or with one of Al or Zn where the precursor alone deposits under 0.15) with or after a steep rise, even if it then levels off. Where the hundredfold dose gave under 45, but over 13.5 and over 22.5 times the usual growth, a dose 1,000 times as long was run too, which counts only if its own rise is steep. All those runs start from the clean face, which a longer dose can poison sooner, so a rise can be missed. The amounts are given up to 400 °C, and not for the further runs. All four functionals put every checked deposition from a halide, a carbonyl or RuO4 too far uphill, by about half of its enthalpy's mean size, so a lack of growth, or etching, may be false even where they agree.", "doubt": "The precursor's carbon has no sink in the model's main runs, so any that stays shuts the face, and limits the growth by assumption. A lack of deposition by the precursor alone, or a window's upper end, is therefore no sign that it's stable. In the other limit, if its carbon can also become graphite with no barrier, which may be too easy, the precursor alone first goes on depositing at 325 °C in rev-vdW-DF2. Only bare C atoms and chains become graphite, so any other fragments can jam the face, and delay that by over 100 K.", "rev-vdW-DF2": {"outcomes": {"50 to 100 °C": "no growth of Rh", "125 to 150 °C": "self-limited growth", "175 to 225 °C": "self-limited growth, with solid C favoured", "250 °C": "no growth of Rh, with solid C favoured", "275 to 300 °C": "self-limited growth, with solid C favoured", "325 to 550 °C": "self-limited growth", "575 to 650 °C": "unlimited growth, with solid C favoured"}, "°C": [100, 150, 200, 250, 300, 350, 400], "Rh in a cycle": [0.088, 3.2, 4.1, 4.7], "Rh from the precursor alone, with no sink for its carbon": [0, 0, 0, 0.0074, 0.013, 0.021, 0.024], "Rh from the precursor alone, if its residues can form solids, and its carbon graphite, with no barrier": [0, 0, 0, 12, 17], "still_changing_in_the_last_cycle": "250 °C", "earlier_cycles_that_did_grow_where_the_last_doesn't,_if_ten_or_more": {"250 °C": 57}, "C left in broken ligands by its first dose": [15, 20, 20, 20, 20, 20, 20], "at_100_°C_where_the_cycles_give_no_growth": {"left_on_each_nm2": {"cyclo[C(CHC)CHCHCHCH]*": 2.8, "H*": 0.19, "CCHCHC(C)CHC*": 0.077}, "most_limiting_step": "cyclo[C(CHCH3)CHCHCHCH]* → cyclo[C(CHCH3)CHCHCHCH](g), in the dose and purge of H2. Its barrier on the bare face is 3.64 eV. Made ten times faster both ways, it raises the growth a few cycles later from 0.088 to 0.18, the most of 8 tried that pile up no residue. Over the last 20 of 200 more cycles the mean growth is 0.18 with that haste, and 0.088 without."}}, "r²SCAN+rVV10": {"outcomes": {"50 to 125 °C": "no growth of Rh", "150 to 225 °C": "self-limited growth", "250 °C": "no growth of Rh, with solid C favoured", "275 °C": "no growth of Rh", "300 to 600 °C": "self-limited growth", "625 to 650 °C": "unlimited growth, with solid C favoured"}, "°C": [100, 150, 200, 250, 300, 350, 400], "Rh in a cycle": [0.029, 0.2, 0.26, 0.096, 3.0, 3.1, 3.1], "Rh from the precursor alone, with no sink for its carbon": [0.0077, 0, 0, 0, 0, 0, 0], "Rh from the precursor alone, if its residues can form solids, and its carbon graphite, with no barrier": [0.0077, 0, 0, 0, 0.022, 0.068, 7.9], "still_changing_in_the_last_cycle": "250 °C", "earlier_cycles_that_did_grow_where_the_last_doesn't,_if_ten_or_more": {"250 °C": 47}, "C left in broken ligands by its first dose": [14, 19, 21, 21, 21, 21, 21], "at_125_°C_where_the_cycles_give_no_growth": {"left_on_each_nm2": {"H*": 4.3, "cyclo[C(CHC)CHCHCHCH]*": 2.4, "CO*": 0.38, "CCHCHC(C)CHC*": 0.32}}}, "optB88-vdW": {"outcomes": {"50 to 75 °C": "no growth of Rh", "100 to 125 °C": "self-limited growth", "150 to 300 °C": "self-limited growth, with solid C favoured", "325 to 475 °C": "self-limited growth", "500 to 650 °C": "unlimited growth, with solid C favoured"}, "°C": [100, 150, 200, 250, 300, 350, 400], "Rh in a cycle": [0.19, 1.1, 1.3, 1.1, 9.2, 14, 18], "Rh from the precursor alone, with no sink for its carbon": [0.011, 0.011, 0.029, 0.028, 0.033, 0.053, 0.37], "Rh from the precursor alone, if its residues can form solids, and its carbon graphite, with no barrier": [0.011, 0.011, 0.27, 0.61, 110, 130], "atoms a nm² in a cycle with longer doses of Rh(EtCp)(CO)2": {"225 °C": {"times as long": [1, 10, 100], "Rh": [1.4, 4.5, 15]}}, "C left in broken ligands by its first dose": [15, 20, 20, 20, 20, 20, 20], "at_75_°C_where_the_cycles_give_no_growth": {"left_on_each_nm2": {"cyclo[C(CHC)CHCHCHCH]*": 2.7, "CO*": 0.32}, "most_limiting_step": "cyclo[C(CHCH3)CHCHCHCH]* → cyclo[C(CHCH3)CHCHCHCH](g), in the dose and purge of Rh(EtCp)(CO)2. Its barrier on the bare face is 3.50 eV. Made ten times faster both ways, it raises the growth a few cycles later from 0.089 to 0.16, the most of 6 tried that pile up no residue. Over the last 20 of 200 more cycles the mean growth is 0.16 with that haste, and 0.089 without."}}, "RPBE": {"outcomes": {"50 °C": "no growth of Rh", "75 to 100 °C": "unlimited growth, with solid C favoured", "125 °C": "growth; the deposit rises steeply with a longer dose of Rh(EtCp)(CO)2, to several layers", "150 to 650 °C": "unlimited growth, with solid C favoured"}, "°C": [100, 150, 200, 250, 300, 350, 400], "Rh in a cycle": [4.2, 52, 2.3, 340, 1400, 1300, 1000], "Rh from the precursor alone, with no sink for its carbon": [1.1, 0.35, 7.7, 10, 9.5, 28, 70], "Rh from the precursor alone, if its residues can form solids, and its carbon graphite, with no barrier": [1.1, 0.47, 120, 1800, 3800, 13000], "atoms a nm² in a cycle with longer doses of Rh(EtCp)(CO)2": {"125 °C": {"times as long": [1, 10, 100], "Rh": [21, 140, 420]}}, "still_changing_in_the_last_cycle": "150 to 175 °C", "C left in broken ligands by its first dose": [0.42, 4.9, 16, 16, 16, 17, 15], "at_50_°C_where_the_cycles_give_no_growth": {"left_on_each_nm2": {"CO*": 7.8}, "most_limiting_step": "CO* → CO(g), in the dose and purge of Rh(EtCp)(CO)2. Its barrier on the bare face is 1.58 eV. Made ten times faster both ways, it raises the growth a few cycles later from 0.039 to 0.23, the most of 7 tried that pile up no residue. Over the last 20 of 200 more cycles the mean growth is 0.23 with that haste, and 0.039 without."}}, "rev-vdW-DF2, if every adsorbate crowds every other": {"50 to 100 °C": "no growth of Rh", "125 to 325 °C": "self-limited growth, with solid C favoured", "350 to 475 °C": "self-limited growth", "500 to 650 °C": "unlimited growth, with solid C favoured"}}, "one_simulated_cycle": {"about": "Cycle 3 of rev-vdW-DF2's simulation at 350 °C, on each nm². Only the largest amounts are given.", "doses": [{"dose": "Rh(EtCp)(CO)2", "gases_given_off_less_taken_up": {"H2(g)": 9.2, "CO(g)": 8.2, "Rh(EtCp)(CO)2(g)": -4.1, "cyclo[C(CHCH3)CHCHCHCH](g)": 1.2}, "left_after_its_purge": {"CCHCHC(C)CHC*": 2.9}}, {"dose": "H2", "gases_given_off_less_taken_up": {"H2(g)": -33, "CH4(g)": 18, "C2H4(g)": 0.47, "cyclo[C(CHCH3)CHCHCHCH](g)": 0.18}, "left_after_its_purge": {"C*": 0.052}}]}, "simulated_window_up_to_400_°C": {"rev-vdW-DF2": "125 to 150 and 325 to 400 °C", "r²SCAN+rVV10": "150 to 225 and 300 to 400 °C", "optB88-vdW": "100 to 125 and 325 to 400 °C", "RPBE": "none", "agreement": "The functionals disagree on whether there is one.", "rev-vdW-DF2, if every adsorbate crowds every other": "350 to 400 °C", "what the precursor's own deposition leaves of each window if its carbon can also become graphite with no barrier": {"rev-vdW-DF2": "125 to 150 and 325 °C", "r²SCAN+rVV10": "150 to 225 and 300 to 350 °C", "optB88-vdW": "100 to 125 and 325 °C"}, "caveat": "Within rev-vdW-DF2's window, a long dose of the precursor by itself favours solid C. It might go on decomposing on that solid, which the model can't show, so a real window may end far lower.", "solids_within_a_cycle": "At 350 °C rev-vdW-DF2 favours solid C after Rh(EtCp)(CO)2, by 0.94 eV an atom. The model keeps such atoms on top, for another dose to remove, so a real film may be less pure, or that solid.", "self-limited growth, without the window's other conditions": {"rev-vdW-DF2": "125 to 225 and 275 to 400 °C", "r²SCAN+rVV10": "150 to 225 and 300 to 400 °C", "optB88-vdW": "100 to 400 °C", "RPBE": "none"}}}